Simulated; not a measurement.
{"formula": "Ba2Ge2Si", "space_group": "C2/m", "property": "relaxed structure and formation energy", "method": {"name": "r²SCAN", "program": "dft", "known_error": "On alloys and other crystals with few anions or none in our tests, it missed measured formation enthalpies by 0.05 eV per atom and volumes by 1.5% on average. Its competing phases and elements may have used any of our builds. Put on one zero, their energies agreed within 0.13 meV per atom in nine of ten, but about one magnetic run in fifty ended in another state."}, "notes": ["DFT took every step of the relaxation. No distortion of lower symmetry was looked for, except any that an order of spins or orbitals brings, so the crystal may be unstable against one.", "The hull is built from a list of measured and predicted phases of these elements, in the same method. Most of those were relaxed by a learned potential and then loosely by DFT, which in a few left the potential's cell as it was.", "The states at the Fermi level are averaged over about 0.1 eV.", "A label such as Ba1 counts that element's sites, in the structure's order.", "The formation energy is relative to bcc Ba, diamond Ge and diamond Si.", "Our list of phases has no other structure of this formula, so none was compared."], "caution": "Some of these results are doubtful; see the notes after them.", "structure": {"cell": {"a": 12.228, "b": 4.567, "c": 11.311, "beta": 108.28}, "sites": [["Ba", "4i", 0.0916, 0, 0.4072], ["Ba", "4i", 0.2969, 0, 0.8587], ["Ge", "4i", 0.0324, 0, 0.9039], ["Ge", "4i", 0.3681, 0, 0.3547], ["Si", "4i", 0.4286, 0, 0.1769]], "relaxed_in": "r²SCAN", "before_relaxation": {"source": "a calculated one from the Alexandria database", "space_group": "C2/m", "cell": {"a": 12.26, "b": 4.609, "c": 11.403, "beta": 108.83}, "sites": [["Ba", "4i", 0.0928, 0, 0.4055], ["Ba", "4i", 0.2967, 0, 0.8594], ["Ge", "4i", 0.0308, 0, 0.9026], ["Ge", "4i", 0.3694, 0, 0.3567], ["Si", "4i", 0.427, 0, 0.1762]]}}, "values": {"formation_energy_eV_per_atom": -0.552, "energy_above_hull_meV_per_atom": 66, "cohesive_energy_eV_per_atom": 3.85, "band_gap_eV": 0.0, "states_at_fermi_level_per_eV_per_atom": 0.33, "unenhanced_sommerfeld_coefficient_mJ_per_K2_per_mol_of_atoms": 0.78, "density_g_per_cm3": 4.96, "volume_Å3_per_atom": 29.99, "magnetic_order": "none", "dimensions_of_bonding": 3, "is_polar": false, "nearest_neighbours_Å": {"Ge–Si": 2.35, "Ge–Ge": 2.54, "Ba–Ge": 3.37}, "neighbours": {"Ba1": "6 Ge at 3.37 to 3.61 Å, 5 Ba (1 at 3.52, 2 at 4.32 and 2 at 4.42 Å) and 2 Si at 3.57 Å", "Ba2": "7 Ge at 3.43 to 3.64 Å, 4 Si (1 at 3.45, 1 at 3.50 and 2 at 3.51 Å) and 4 Ba (2 at 4.32 and 2 at 4.36 Å)", "Ge1": "1 Ge at 2.54 Å, 2 Si at 2.56 Å and 6 Ba at 3.37 to 3.64 Å", "Ge2": "1 Si at 2.35 Å and 7 Ba (2 at 3.45, 4 at 3.47 and 1 at 3.61 Å)", "Si": "3 Ge (1 at 2.35 and 2 at 2.56 Å) and 6 Ba at 3.45 to 3.57 Å"}, "lowest_mixture_of_other_formulas": [{"formula": "Ba3Ge4", "space_group": "P4_2/mnm", "share_of_atoms": 0.7, "formation_energy_eV_per_atom": -0.687, "structure_is_from": "the Materials Project"}, {"formula": "BaSi2", "space_group": "Pnma", "share_of_atoms": 0.3, "formation_energy_eV_per_atom": -0.456, "structure_is_from": "the Materials Project"}], "energy_above_that_mixture_meV_per_atom": 66}, "notes_on_the_results": {"notes": ["Started from a learned potential's guess instead, DFT relaxes the crystal into another form, which isn't clearly lower.", "The Ba₃Ge₄ in the mixture lies 2 meV per atom below a measured form, which is in space group Cmmm (COD 1537183).", "No moments survive from a start with parallel spins."]}, "run_times": {"relaxation_and_ground_state": ["The learned potential PET-MAD, first guess at the structure, which DFT may not use (10 atoms): 14 s on 4 vCPUs (AMD EPYC).", "r²SCAN single point, 4 runs (10 atoms): from 16 s to 22 s (both of those: 36 k-points, spin-polarised) on 4 vCPUs (AMD EPYC), summing to 70 s.", "r²SCAN single point, 4 runs (10 atoms): from 8 s (120 k-points, spin-polarised, light settings) to 12 s (400 k-points) on 16 vCPUs (AMD EPYC), summing to 42 s.", "r²SCAN relaxation, 3 runs (10 atoms): from 8 s (48 k-points, 6 steps) to 19 s (150 k-points, 9 steps) on 16 vCPUs (AMD EPYC), summing to 43 s.", "r²SCAN single point with band energies (10 atoms, 180 k-points, bands at 218 k-points): 15 s on 16 vCPUs (AMD EPYC).", "Together these used 32 vCPU-minutes."]}}